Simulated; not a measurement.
{"formula": "Cs3BiSc2Te6", "space_group": "C2/m", "property": "Bader charges", "method": {"name": "r²SCAN+rVV10, with Bader's analysis of the density", "program": "our DFT code", "known_error": "In our tests on over 100 crystals, our DFT code's and VASP's mean charges of an element differed by 0.01 e in the median, and by about 0.3 e at most, in perchlorates, where our DFT code's match a calculation with all the electrons."}, "notes": ["A Bader charge is not an oxidation state: in a salt it's usually smaller, and in an alloy it also counts how the atoms share the space.", "Our own script averages the atoms' charges, and gives any maximum of the density on a bond between two like atoms of a non-metal or metalloid to those atoms.", "The values leave out spin–orbit coupling.", "The remaining notes are on the crystal's structure and ground state.", "Without spin–orbit coupling, the gap in r²SCAN+rVV10 of a compound of Pb, Bi or Po can be far wider than the real one, as it is in PbTe and Bi₂Te₃.", "With spin–orbit coupling a gap in r²SCAN+rVV10 is usually too narrow, so it needn't be nearer the real one than the gap without."], "values": {"mean_charges_e": {"Cs": 0.75, "Bi": 0.9, "Sc": 1.73, "Te": -1.1}, "mean_basin_volumes_Å3": {"Cs": 39.3, "Bi": 26.4, "Sc": 12.3, "Te": 46.2}}, "structure": {"cell": {"a": 7.661, "b": 13.26, "c": 9.145, "beta": 106.19}, "sites": [["Cs", "2a", 0, 0, 0], ["Cs", "4g", 0, 0.3391, 0], ["Bi", "2d", 0, 0.5, 0.5], ["Sc", "4h", 0, 0.1673, 0.5], ["Te", "4i", 0.2115, 0, 0.6834], ["Te", "8j", 0.2367, 0.3253, 0.6859]], "relaxed_in": "r²SCAN+rVV10", "starting_structure": "a calculated one from the Alexandria database"}, "ground_state": {"method": "r²SCAN+rVV10", "program": "our DFT code", "energy_above_hull_meV_per_atom": 5, "magnetic_order": "none"}, "run_times": {"this_property": ["Our DFT code, r²SCAN+rVV10 single point with Bader charges (12 atoms, 100 k-points): 28 s on 16 vCPUs (Intel Xeon)."]}}